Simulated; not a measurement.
{"material": "amorphous SiO₂/largely crystalline HfO₂ with an oxide layer of 50% Be and 50% Ge", "family": "dipole layers between amorphous silica and largely crystalline hafnia", "design": {"dopant": "Be", "codopant": "Ge", "share": 50}, "added_cations_1e14_per_cm2": {"Be": 3.63, "Ge": 3.63}, "method": "Learned potentials made this structure. NEP89 quenched the two films, and PET-MAD relaxed them, and then, with every mass set to 25 u, melted the middle of the stack at 5000 K, held it at 3200 K for 4.5 ps, cooled it to 1400 K in 9 ps and then to 100 K, and relaxed it. r²SCAN at 500 eV (PAW, Γ point, dipole correction) then relaxed it for up to 12 steps, towards 0.12 eV/Å. Atoms tagged 0 stayed where the potentials put them, and those tagged 2 moved as one body. The undoped stacks' and crystalline oxides' values were calculated beforehand in the DFT code, with the same PAW files. A threshold shift is the vacuum step of a blank, which is the same stack with a layer of HfO₂, less this stack's.", "check_against_measurements": "This method missed its check: for six elements, differences between mean shifts were 0.32 V off, where 0.25 was allowed and predicting no change gives 0.44. That supports a large change's direction, and not its size. The other quantities are unchecked. No measured shift was compared for Be. No measured shift was compared for Ge.", "limits": "There is no silicon channel, gate metal or fixed charge, and the layer was put at the interface by hand. The potentials have no explicit long-range electrostatics. PET-MAD's energies favour large dipoles more than r²SCAN's do, so it probably exaggerates differences between layers. The slab's free faces can set its gap. The melt's height is fixed by an assumed volume for each oxide, which the added thickness mostly repeats.", "note": "This is one small glass. Its step scatters from glass to glass by 0.6 to 1.2 V, depending on the layer, so only the mean of many is a prediction. A state's shares are as the DFT code divides it among the atoms, and another division would give other shares.", "zero_of_the_shifts": "The blank only adds HfO₂ to HfO₂, which should shift nothing, yet its vacuum step lies 0.26 ± 0.05 V from that of the stack with no layer, for an unknown cause. So the zero of these shifts is unsure by about that much, and those from the blank were mostly more negative than the measured ones.", "threshold_shift_of_all_cells_V": {"mean": 0.158, "standard_error": 0.072, "cells": 126, "mean_from_the_stack_with_no_layer": 0.423}, "r2SCAN": {"vacuum_step_hafnia_less_silica_eV": -1.066, "slab_gap_eV": 3.625, "highest_filled_state_shares": {"Si": 0.0, "O": 0.96, "Hf": 0.04, "Be": 0.0, "Ge": 0.0}, "lowest_empty_state_shares": {"Si": 0.01, "O": 0.51, "Hf": 0.28, "Be": 0.01, "Ge": 0.2}, "threshold_shift_V": -0.956, "largest_force_left_eV_per_angstrom": 0.44, "dopants": {"Be": {"effective_coordination_number": 2.77, "oxygen_bond_angstrom": 1.552, "share_of_its_oxygens_on_Si": 0.55, "share_of_its_oxygens_on_Hf": 0.55}, "Ge": {"effective_coordination_number": 3.96, "oxygen_bond_angstrom": 1.763, "share_of_its_oxygens_on_Si": 0.13, "share_of_its_oxygens_on_Hf": 0.8}}, "Si_O_Si_bridges": 42, "oxygens_on_one_Si": 12, "O_O_bonds": 0}, "structure_from_the_learned_potentials": {"cell_angstrom": [10.5, 10.5, 28.0], "elements": "Si O O Si O O Si O O O O O O O O O O O Si Si O Si O O O O Si Si O O Si O O Si Si O Si O Si Si O O O O Si Si O O O O O O O Si Si O O O Si Si Si O O Si O O O Si O O O Si O Hf Hf O Hf O O O Hf O O Hf O O O O O O Hf Hf Hf O O O O Hf O Hf Hf O O Hf Hf O O Hf O Hf Hf O Hf O Hf O Hf O O O O O Hf O O Hf O O O Hf O O O O O O O O O O O Hf O Hf O Be Be Be O O Ge O O O Ge O O Ge O O O Ge Be O", "tags": "11011001011100100110111101100100010001010000011110010010001101101000101011122212211221222112121122221112122112222112111122112212112121122122111211111111111111111111", "positions_angstrom": [[5.327, 9.209, 10.578], [3.531, 6.776, 9.475], [6.627, 9.704, 5.166], [9.871, 1.177, 10.648], [8.41, 6.432, 11.25], [6.718, 4.893, 7.36], [4.509, 2.993, 8.073], [5.868, 2.959, 8.95], [7.6, 8.615, 7.458], [10.387, 8.386, 12.279], [5.613, 5.778, 10.839], [6.388, 8.345, 9.716], [5.556, 5.339, 5.023], [1.045, 4.351, 5.684], [4.152, 9.788, 9.633], [8.348, 3.036, 8.024], [1.243, 9.675, 5.297], [7.678, 4.439, 10.042], [0.989, 9.424, 11.591], [0.204, 8.68, 6.074], [2.209, 9.204, 12.601], [7.417, 10.398, 12.056], [0.447, 0.456, 11.653], [1.162, 8.995, 10.054], [4.457, 6.346, 7.143], [5.941, 10.465, 11.351], [4.261, 6.626, 10.873], [7.862, 9.688, 6.243], [9.864, 2.401, 5.987], [10.339, 5.148, 9.431], [4.021, 10.445, 8.183], [7.293, 3.114, 5.575], [2.915, 6.08, 5.05], [0.604, 3.782, 9.56], [3.371, 5.82, 8.205], [4.822, 3.277, 6.494], [7.117, 3.914, 8.604], [8.396, 0.927, 11.247], [1.555, 5.878, 5.939], [7.146, 5.385, 11.271], [3.652, 4.265, 8.623], [3.831, 10.454, 5.062], [1.917, 5.953, 7.521], [3.85, 1.557, 8.272], [6.113, 4.17, 6.022], [1.91, 4.92, 12.144], [8.176, 6.487, 8.697], [0.45, 1.415, 16.85], [4.599, 8.072, 11.57], [1.891, 1.73, 5.916], [5.171, 9.845, 7.201], [1.829, 4.101, 10.743], [8.015, 0.734, 6.732], [0.844, 2.901, 6.42], [8.162, 0.107, 14.857], [9.223, 9.119, 5.565], [2.683, 10.059, 7.347], [0.941, 3.118, 8.034], [10.389, 9.366, 9.124], [7.749, 7.972, 8.898], [2.395, 0.167, 5.861], [3.055, 6.176, 11.908], [7.247, 0.425, 13.569], [8.362, 2.306, 6.553], [10.049, 0.438, 9.202], [4.749, 7.971, 5.144], [0.517, 7.113, 5.682], [4.431, 6.442, 5.528], [9.058, 8.621, 9.759], [0.293, 8.938, 7.681], [10.229, 2.704, 10.415], [5.069, 9.499, 5.602], [7.451, 4.037, 15.638], [5.928, 3.718, 17.203], [3.327, 5.354, 15.143], [3.734, 9.166, 21.158], [4.852, 7.417, 21.446], [6.217, 0.414, 22.919], [2.193, 7.475, 18.606], [3.733, 5.671, 21.158], [4.849, 0.416, 21.444], [6.672, 7.03, 15.746], [4.402, 0.578, 19.28], [7.515, 9.16, 22.547], [3.734, 2.168, 21.156], [9.617, 7.347, 19.423], [8.985, 5.663, 21.158], [6.261, 2.16, 20.96], [8.659, 0.41, 22.969], [8.928, 1.497, 15.139], [8.634, 7.742, 15.926], [2.267, 9.164, 22.551], [3.04, 5.77, 18.627], [3.41, 3.918, 22.97], [9.63, 6.199, 17.003], [9.552, 3.474, 17.309], [8.659, 3.909, 22.968], [4.849, 3.919, 21.444], [8.664, 7.412, 22.975], [7.512, 2.159, 22.545], [6.112, 0.447, 17.567], [1.909, 5.413, 16.742], [7.078, 2.194, 17.433], [2.264, 2.166, 22.546], [3.41, 9.059, 18.923], [0.968, 3.917, 22.92], [8.986, 9.16, 21.157], [8.934, 9.263, 18.947], [4.606, 3.835, 19.113], [10.103, 7.412, 21.45], [10.099, 3.911, 21.445], [1.015, 9.155, 20.967], [7.514, 5.661, 22.547], [10.048, 0.474, 19.304], [5.89, 7.22, 17.654], [3.416, 7.419, 22.977], [0.236, 2.303, 18.614], [6.944, 5.326, 18.147], [7.754, 7.934, 17.812], [7.321, 10.354, 18.912], [6.263, 9.158, 20.963], [6.222, 7.412, 22.92], [1.093, 8.453, 14.099], [0.221, 6.778, 15.004], [6.218, 3.915, 22.918], [2.264, 5.667, 22.55], [2.098, 10.217, 18.108], [1.011, 2.16, 20.962], [4.347, 5.916, 17.101], [6.511, 5.404, 14.414], [6.262, 5.662, 20.962], [1.569, 9.752, 15.406], [1.012, 5.66, 20.964], [2.172, 2.934, 18.614], [10.062, 4.096, 19.423], [3.41, 0.418, 22.969], [8.984, 2.159, 21.154], [4.568, 2.042, 17.228], [0.973, 7.411, 22.925], [0.968, 0.416, 22.92], [4.918, 9.061, 17.544], [8.888, 5.57, 18.751], [4.601, 7.203, 19.312], [10.1, 0.411, 21.445], [2.457, 4.384, 13.584], [0.545, 6.034, 16.424], [9.0, 5.739, 9.728], [3.69, 7.144, 13.204], [7.031, 4.635, 12.672], [9.193, 9.306, 14.691], [8.965, 3.116, 15.74], [10.003, 9.115, 17.186], [0.434, 5.594, 12.455], [2.669, 7.216, 14.368], [0.855, 10.252, 16.891], [8.429, 6.382, 14.177], [10.014, 3.955, 14.549], [3.752, 2.237, 18.811], [7.818, 8.871, 12.1], [5.012, 4.226, 15.382], [7.189, 10.109, 16.06], [9.935, 5.539, 13.878], [8.91, 7.974, 11.602], [4.785, 6.262, 13.841]]}, "structure_after_r2SCAN": {"cell_angstrom": [10.5, 10.5, 28.0], "elements": "Si O O Si O O Si O O O O O O O O O O O Si Si O Si O O O O Si Si O O Si O O Si Si O Si O Si Si O O O O Si Si O O O O O O O Si Si O O O Si Si Si O O Si O O O Si O O O Si O Hf Hf O Hf O O O Hf O O Hf O O O O O O Hf Hf Hf O O O O Hf O Hf Hf O O Hf Hf O O Hf O Hf Hf O Hf O Hf O Hf O O O O O Hf O O Hf O O O Hf O O O O O O O O O O O Hf O Hf O Be Be Be O O Ge O O O Ge O O Ge O O O Ge Be O", "tags": "11011001011100100110111101100100010001010000011110010010001101101000101011122212211221222112121122221112122112222112111122112212112121122122111211111111111111111111", "positions_angstrom": [[5.317, 9.172, 10.582], [3.512, 6.707, 9.531], [6.627, 9.704, 5.166], [9.863, 1.102, 10.684], [8.383, 6.351, 11.383], [6.718, 4.893, 7.36], [4.509, 2.993, 8.073], [5.867, 2.96, 8.946], [7.6, 8.615, 7.458], [10.348, 8.176, 12.492], [5.618, 5.713, 10.918], [6.37, 8.32, 9.705], [5.556, 5.339, 5.023], [1.045, 4.351, 5.684], [4.158, 9.788, 9.632], [8.348, 3.036, 8.024], [1.243, 9.675, 5.297], [7.672, 4.417, 10.056], [0.86, 9.264, 11.714], [0.204, 8.68, 6.074], [2.147, 9.064, 12.652], [7.425, 10.379, 12.087], [0.294, 0.283, 11.764], [1.039, 8.845, 10.169], [4.457, 6.346, 7.143], [5.94, 10.398, 11.398], [4.274, 6.58, 10.917], [7.862, 9.688, 6.243], [9.864, 2.401, 5.987], [10.339, 5.088, 9.546], [4.021, 10.445, 8.183], [7.293, 3.114, 5.575], [2.915, 6.08, 5.05], [0.618, 3.721, 9.606], [3.371, 5.82, 8.205], [4.822, 3.277, 6.494], [7.117, 3.914, 8.604], [8.344, 0.903, 11.193], [1.555, 5.878, 5.939], [7.14, 5.278, 11.35], [3.652, 4.265, 8.623], [3.831, 10.454, 5.062], [1.917, 5.953, 7.521], [3.85, 1.557, 8.272], [6.113, 4.17, 6.022], [1.991, 4.756, 12.232], [8.191, 6.492, 8.772], [0.613, 1.207, 17.096], [4.604, 8.034, 11.557], [1.891, 1.73, 5.916], [5.171, 9.845, 7.201], [1.873, 4.024, 10.786], [8.015, 0.734, 6.732], [0.844, 2.901, 6.42], [7.884, -0.011, 15.004], [9.223, 9.119, 5.565], [2.683, 10.059, 7.347], [0.941, 3.118, 8.034], [10.381, 9.334, 9.142], [7.753, 7.99, 8.909], [2.395, 0.167, 5.861], [3.135, 6.046, 12.017], [7.292, 0.471, 13.585], [8.362, 2.306, 6.553], [10.171, 0.427, 9.233], [4.749, 7.971, 5.144], [0.517, 7.113, 5.682], [4.431, 6.442, 5.528], [8.995, 8.715, 9.706], [0.293, 8.938, 7.681], [10.29, 2.627, 10.491], [5.069, 9.499, 5.602], [7.496, 3.712, 15.829], [5.955, 3.541, 17.431], [3.417, 5.044, 15.319], [3.733, 8.952, 21.396], [4.85, 7.203, 21.685], [6.215, 0.2, 23.158], [2.235, 7.143, 18.895], [3.731, 5.457, 21.397], [4.848, 0.202, 21.683], [6.723, 6.659, 15.93], [4.344, 0.387, 19.506], [7.514, 8.946, 22.786], [3.733, 1.954, 21.395], [9.571, 7.151, 19.649], [8.983, 5.449, 21.397], [6.259, 1.946, 21.199], [8.658, 0.196, 23.208], [8.923, 1.166, 15.449], [8.659, 7.419, 16.098], [2.265, 8.95, 22.79], [3.108, 5.452, 18.835], [3.409, 3.704, 23.209], [9.737, 5.929, 17.246], [9.582, 3.186, 17.508], [8.658, 3.694, 23.207], [4.848, 3.705, 21.683], [8.663, 7.198, 23.214], [7.51, 1.945, 22.784], [5.992, 0.312, 17.812], [1.994, 5.158, 16.896], [7.016, 2.029, 17.848], [2.262, 1.952, 22.785], [3.413, 8.753, 19.145], [0.966, 3.703, 23.159], [8.985, 8.946, 21.396], [8.948, 9.066, 19.13], [4.612, 3.673, 19.407], [10.102, 7.198, 21.688], [10.098, 3.697, 21.684], [1.014, 8.941, 21.206], [7.513, 5.447, 22.786], [10.059, 0.266, 19.519], [5.912, 7.0, 17.824], [3.414, 7.205, 23.216], [0.253, 2.095, 18.84], [6.988, 5.132, 18.368], [7.776, 7.733, 17.918], [7.311, 10.079, 18.998], [6.261, 8.944, 21.202], [6.221, 7.198, 23.159], [1.275, 8.135, 14.166], [0.298, 6.521, 15.173], [6.216, 3.701, 23.157], [2.262, 5.453, 22.789], [2.131, 9.801, 18.185], [1.009, 1.946, 21.201], [4.424, 5.609, 17.3], [6.603, 5.063, 14.551], [6.26, 5.448, 21.201], [1.405, 9.487, 15.471], [1.011, 5.446, 21.203], [2.177, 2.844, 18.918], [10.049, 3.872, 19.65], [3.409, 0.204, 23.208], [8.982, 1.945, 21.393], [4.502, 1.942, 17.487], [0.971, 7.197, 23.164], [0.967, 0.202, 23.159], [4.917, 8.81, 17.777], [8.92, 5.368, 18.982], [4.66, 6.948, 19.52], [10.099, 0.197, 21.684], [2.559, 4.206, 13.659], [0.628, 5.795, 16.625], [8.994, 5.709, 9.794], [3.793, 6.738, 13.378], [7.04, 4.448, 12.709], [8.668, 9.052, 14.983], [9.03, 2.821, 15.931], [9.984, 8.93, 17.348], [0.52, 5.409, 12.628], [2.821, 6.965, 14.536], [0.858, 10.013, 17.024], [8.511, 6.056, 14.315], [10.081, 3.651, 14.717], [3.745, 2.085, 19.095], [7.848, 8.856, 12.163], [5.073, 3.934, 15.542], [6.68, 10.315, 16.047], [10.044, 5.25, 14.067], [8.847, 7.787, 11.943], [4.893, 5.932, 13.989]]}, "run_times": ["melt and quench of 2 cells with the learned potential PET-MAD, 64 runs (164 atoms): 3,076 to 6,267 s each on 4 vCPUs (AMD EPYC).", "r²SCAN relaxation, 128 runs (164 atoms): 103 to 547 s each on 16 vCPUs (AMD EPYC, Intel Xeon).", "HSE06 single point, 4 runs (164 atoms): 415 to 1,285 s each on 16 vCPUs (AMD EPYC, Intel Xeon)."]}